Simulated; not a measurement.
{"material": "amorphous Hf₄₇Zr₄₀Al₁₃ oxynitride with 28% N", "family": "amorphous high-κ oxides", "design": {"base": "Hf", "second": "Zr", "second_percent": 40, "third": "Al", "third_percent": 13, "fourth": null, "fourth_percent": 0, "nitrogen": 28}, "nominal_atomic_percent": {"Al": 4.82, "Hf": 17.42, "N": 17.62, "O": 45.31, "Zr": 14.83}, "method": "One cell of this glass, which learned potentials quenched from the melt and DFT then relaxed. One cell's values scatter about the glass's. Springs kept the hot anions from pairing. So fast a quench leaves more disorder than a real glass has, and the composition may really crystallise or unmix. VASP then calculated the cells in r²SCAN+rVV10 at one k-point, without spin. A cell counts as relaxed if no force is over 0.15 eV/Å. A learned potential proposes how the ions follow a strain or a field, and directions in which it slides are pinned. That can leave one cell's modulus a fifth too high. The moduli are Voigt's averages, an upper bound. Neighbours are counted within 1.32 times the cation's usual distance to its three nearest anions, and their means are over the cations. The mean bond length averages each kind of bond's median. The formation energy is from the elements' crystals and molecules, whose runs had their own cutoff and k-meshes, with no correction. The electrons' responses are plain r²SCAN's. The spectrum is of independent electrons on a finer mesh, with the empty bands raised by HSE06's shift. Tauc's line is fitted where α is 30,000 to 200,000 per cm, and no gap is given where it ends well below the cells' lowest transitions. The index is at 633 nm, from ε∞ in a finite field, with that spectrum's dispersion.", "check_against_measurements": {"summary": "Against measurements on dense films and bulk glasses of oxides and oxynitrides, this method's mean error, and its root-mean-square error in a change, were: density 1% low and 5% (45 cases); Young's modulus 18% low and 21% (29 cases); index 1% high and 3% (34 cases); dielectric constant κ 3% low and 37% (76 cases); Tauc gap 13% low and 23% (31 cases, and 1 with no value). Over amorphous materials of all sorts, they were 1% high and 2% for 50 bond lengths, and 1% high and 13% for 53 coordination numbers. No formation energy or thermal conductivity was compared.", "properties": {"density": {"bar": "met", "least_change_taken_as_resolved": "12%"}, "Young's modulus": {"bar": "missed, with an error in a change of 21% (23% among films), against a bar of 11% and 64% for predicting no change", "least_change_taken_as_resolved": "26%"}, "refractive index": {"bar": "missed, with an error in a change of 4.1% among films, against a bar of 3.5% and 19% for predicting no change", "least_change_taken_as_resolved": "7%"}, "dielectric constant κ": {"bar": "missed, with an error in a change of 37% (45% among films), against a bar of 15% and 90% for predicting no change", "least_change_taken_as_resolved": "57%"}, "Tauc gap": {"bar": "missed, with an error in a change of 23%, against a bar of 9% and 39% for predicting no change", "least_change_taken_as_resolved": "26%"}, "mean bond length": {"bar": "missed, with an error in a change of 2.7% among films, against a bar of 2% and 22% for predicting no change", "least_change_taken_as_resolved": "4%"}, "mean coordination number": {"bar": "missed, with an error in a change of 13% (15% among films), against a bar of 10% and 69% for predicting no change", "least_change_taken_as_resolved": "17%"}}}, "known_limit": "In the comparison with measurements, five of nine films with much La or Zr had a calculated κ of 1.6 to 1.8 times the measured one, though two of LaLuO₃ had a third too little. So a rise in κ that comes from adding either may not be real.", "atoms_in_the_cell": {"Al": 5, "Hf": 17, "N": 17, "O": 44, "Zr": 14}, "density_g_per_cm3": 7.377, "mean_coordination": 5.833, "mean_bond_length_angstrom": 2.09, "formation_energy_ev_per_atom": -3.058, "static_dielectric_constant": 23.772, "refractive_index": 2.296, "tauc_gap_ev": 3.69, "electronic_dielectric_constant": 5.015, "hse06_gap_between_levels_at_gamma_ev": 3.802, "failures": ["It gave no elastic constants. They came out unstable, which this method's noise can cause."], "structure_from_the_learned_potential": {"cubic_cell_side_angstrom": 10.667, "positions_angstrom": {"Al": [[9.488, 6.436, 2.049], [1.893, 5.613, 1.986], [7.849, 1.908, 8.436], [10.128, 8.551, 5.555], [5.578, 10.184, 8.659]], "Hf": [[2.426, 1.85, 9.031], [7.038, 10.303, 0.643], [2.74, 9.925, 0.479], [10.605, 10.281, 8.36], [0.784, 7.546, 10.465], [4.911, 1.921, 0.981], [9.58, 1.893, 0.392], [10.036, 6.121, 7.968], [5.181, 1.935, 6.752], [2.62, 5.258, 7.577], [2.87, 8.338, 8.236], [8.124, 5.712, 5.108], [4.732, 7.788, 1.419], [6.171, 5.087, 7.562], [10.044, 3.09, 3.39], [7.501, 8.472, 3.415], [0.026, 2.853, 6.7]], "N": [[3.537, 1.939, 2.85], [8.622, 3.14, 1.884], [0.06, 6.904, 6.244], [6.067, 6.266, 5.843], [0.682, 9.503, 4.392], [3.811, 9.598, 2.218], [3.06, 1.229, 0.234], [5.406, 5.868, 1.124], [6.205, 1.316, 5.015], [6.71, 8.488, 1.405], [5.327, 3.448, 10.335], [0.199, 1.492, 2.253], [1.388, 9.421, 9.621], [9.617, 7.517, 9.493], [1.044, 1.195, 7.611], [1.734, 6.643, 8.904], [6.183, 0.764, 2.208]], "O": [[8.157, 2.927, 9.899], [3.134, 7.025, 6.532], [4.082, 0.9, 8.152], [7.252, 6.493, 3.339], [4.48, 7.3, 3.465], [2.735, 7.049, 1.124], [0.749, 2.328, 10.364], [0.261, 4.344, 8.023], [4.288, 3.714, 6.407], [6.89, 9.135, 9.46], [5.718, 0.616, 10.177], [8.823, 1.87, 4.406], [8.93, 1.938, 6.986], [0.332, 6.078, 1.193], [8.618, 7.745, 5.029], [1.765, 4.304, 5.943], [3.717, 4.732, 3.807], [6.615, 3.114, 7.659], [4.049, 8.781, 10.098], [6.761, 0.565, 7.631], [6.971, 4.154, 4.394], [8.928, 0.076, 1.1], [9.827, 4.13, 5.348], [6.91, 5.733, 9.378], [9.674, 5.489, 3.503], [4.43, 5.773, 8.463], [2.618, 4.325, 0.982], [8.604, 10.121, 3.993], [0.99, 1.989, 5.024], [1.146, 9.183, 1.653], [2.855, 3.731, 8.881], [1.276, 3.996, 3.13], [9.516, 9.813, 6.68], [1.67, 6.63, 3.473], [4.772, 8.974, 7.49], [8.267, 5.517, 7.179], [3.564, 1.276, 5.464], [1.542, 9.305, 7.065], [8.293, 5.936, 0.891], [9.371, 8.182, 2.319], [3.346, 9.506, 4.87], [9.159, 0.705, 9.279], [6.046, 9.264, 4.614], [5.887, 3.52, 2.157]], "Zr": [[2.962, 3.119, 4.6], [7.654, 7.382, 10.211], [8.01, 0.496, 5.726], [5.511, 5.341, 3.289], [7.089, 2.351, 3.354], [4.864, 7.86, 5.654], [7.106, 4.275, 0.506], [1.807, 0.11, 5.711], [2.368, 8.532, 3.329], [4.114, 4.979, 10.392], [4.662, 0.251, 3.763], [10.241, 10.144, 2.68], [1.905, 2.453, 1.571], [0.654, 5.607, 4.844]]}}, "structure_relaxed_by_dft": {"cubic_cell_side_angstrom": 10.664, "positions_angstrom": {"Al": [[9.464, 6.442, 2.052], [1.879, 5.622, 1.972], [7.854, 1.901, 8.427], [10.133, 8.538, 5.562], [5.553, 10.182, 8.661]], "Hf": [[2.422, 1.851, 9.034], [7.045, 10.303, 0.628], [2.738, 9.934, 0.487], [10.596, 10.266, 8.355], [0.749, 7.574, 10.477], [4.911, 1.914, 0.978], [9.588, 1.888, 0.384], [10.013, 6.122, 7.977], [5.192, 1.91, 6.76], [2.568, 5.278, 7.6], [2.853, 8.351, 8.246], [8.153, 5.717, 5.11], [4.733, 7.78, 1.419], [6.148, 5.06, 7.541], [10.035, 3.102, 3.39], [7.497, 8.471, 3.415], [0.039, 2.849, 6.7]], "N": [[3.543, 1.936, 2.857], [8.614, 3.153, 1.872], [0.043, 6.881, 6.246], [6.068, 6.258, 5.832], [0.68, 9.492, 4.398], [3.806, 9.602, 2.22], [3.053, 1.237, 0.246], [5.423, 5.87, 1.123], [6.214, 1.328, 5.012], [6.718, 8.482, 1.39], [5.338, 3.437, 10.324], [0.194, 1.511, 2.245], [1.389, 9.435, 9.62], [9.595, 7.538, 9.486], [1.046, 1.19, 7.61], [1.699, 6.663, 8.915], [6.19, 0.758, 2.202]], "O": [[8.171, 2.931, 9.885], [3.115, 7.023, 6.541], [4.068, 0.869, 8.161], [7.279, 6.488, 3.33], [4.5, 7.299, 3.456], [2.728, 7.068, 1.133], [0.756, 2.327, 10.354], [0.285, 4.363, 8.014], [4.321, 3.69, 6.39], [6.864, 9.134, 9.454], [5.698, 0.614, 10.177], [8.831, 1.867, 4.397], [8.939, 1.93, 6.981], [0.319, 6.092, 1.199], [8.619, 7.753, 5.027], [1.767, 4.296, 5.954], [3.74, 4.726, 3.819], [6.625, 3.096, 7.655], [4.048, 8.79, 10.089], [6.75, 0.559, 7.633], [6.998, 4.161, 4.399], [8.941, 0.065, 1.091], [9.838, 4.124, 5.338], [6.891, 5.714, 9.364], [9.684, 5.498, 3.505], [4.414, 5.761, 8.448], [2.616, 4.344, 0.972], [8.593, 10.123, 3.984], [1.001, 1.992, 5.032], [1.141, 9.192, 1.654], [2.852, 3.729, 8.868], [1.28, 4.009, 3.127], [9.513, 9.798, 6.677], [1.689, 6.624, 3.471], [4.755, 8.971, 7.486], [8.255, 5.501, 7.179], [3.584, 1.257, 5.466], [1.513, 9.301, 7.066], [8.296, 5.941, 0.871], [9.362, 8.187, 2.321], [3.339, 9.495, 4.866], [9.139, 0.7, 9.277], [6.047, 9.263, 4.627], [5.884, 3.519, 2.163]], "Zr": [[2.992, 3.118, 4.623], [7.615, 7.375, 10.197], [8.012, 0.486, 5.716], [5.533, 5.343, 3.303], [7.09, 2.358, 3.349], [4.851, 7.849, 5.663], [7.133, 4.267, 0.508], [1.808, 0.111, 5.72], [2.365, 8.526, 3.322], [4.131, 4.972, 10.38], [4.665, 0.239, 3.782], [10.235, 10.149, 2.683], [1.909, 2.466, 1.576], [0.672, 5.601, 4.84]]}}, "run_times": ["melt and quench on the learned potential PET-MAD-S 1.6 (with VASP's single points, to correct its pressure), 6 runs (97 to 105 atoms): 6,591 to 9,249 s each on 4 vCPUs (AMD EPYC).", "r²SCAN+rVV10 relaxation in VASP, 6 runs (97 to 105 atoms): 245 to 802 s each on 16 vCPUs (AMD EPYC, Intel Xeon).", "r²SCAN response to a field in VASP, 4 runs (97 to 100 atoms): 1,954 to 2,333 s each on 16 vCPUs (AMD EPYC).", "r²SCAN+rVV10 force constants in VASP, 4 runs (97 to 100 atoms): 420 to 1,228 s each on 16 vCPUs (AMD EPYC, Intel Xeon).", "r²SCAN+rVV10 elastic constants in VASP, 5 runs (97 to 105 atoms): 686 to 2,746 s each on 16 vCPUs (AMD EPYC, Intel Xeon).", "HSE06 levels in VASP, 4 runs (97 to 100 atoms): 179 to 328 s each on 16 vCPUs (AMD EPYC, Intel Xeon).", "r²SCAN optical spectrum in VASP, 4 runs (97 to 100 atoms): 435 to 970 s each on 16 vCPUs (AMD EPYC, Intel Xeon).", "r²SCAN+rVV10 elastic constants in VASP, with no result: 997 s on 16 vCPUs (Intel Xeon)."]}